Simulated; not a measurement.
{"formula": "RbIF6", "space_group": "R-3", "property": "refractive index and optical absorption", "method": {"name": "r²SCAN with spin–orbit coupling, by independent particles, with the shift that would give HSE06's gap without the coupling, and without excitons, local fields or phonons", "program": "dft", "known_error": "In our tests it missed 15 measured gaps of compounds of Tl, Pb or Bi by 0.4 eV on average, mostly too low, and eight refractive indices were 4% too high."}, "notes": ["Each transition is smeared by 0.1 eV, which limits how well an onset is placed.", "The onsets rest on HSE06's gap, which is too narrow in such halides, and leave out excitons, which lower a real edge and so take back part of that error. In our tests on five, that gap lay from 1.5 eV under the measured edge of absorption to 0.3 above it.", "The remaining notes are on the crystal's structure and ground state.", "The gap of a halide in r²SCAN is typically 25 to 35% too narrow, by our tests.", "With spin–orbit coupling a gap in r²SCAN is usually too narrow, so it needn't be nearer the real one than the gap without."], "structure": {"cell": {"a": 7.73, "c": 7.822}, "sites": [["Rb", "3a", 0, 0, 0], ["I", "3b", 0, 0, 0.5], ["F", "18f", 0.0567, 0.2288, 0.6538]], "relaxed_in": "r²SCAN", "starting_structure": "a calculated one, made by putting other elements into a structure from the Materials Project or the Crystallography Open Database and relaxing it with the learned potential PET-OMat"}, "values": {"refractive_index_at_long_wavelengths": 1.66, "electronic_permittivity": 2.77, "refractive_index_at_589_nm": 1.7, "refractive_index_at_589_nm_by_polarisation": {"across c": 1.7, "along c": 1.71}, "birefringence_at_long_wavelengths": 0.018, "birefringence_at_589_nm": 0.014, "abbe_number": 24, "onset_of_direct_absorption_at_1_per_μm_eV": 4.84, "onset_above_band_gap_eV": 0.03, "onset_of_direct_absorption_at_10_per_μm_eV": 4.84, "direct_absorption_at_589_nm_per_μm": 0, "efficiency_of_an_ideal_solar_cell_0.5_μm_thick_by_direct_absorption_percent": 0.0}, "ground_state": {"method": "r²SCAN", "program": "dft", "energy_above_hull_meV_per_atom": 9, "magnetic_order": "none"}, "notes_on_the_results": {"notes": ["Every transition is moved up by 0.89 eV, which without the coupling would make the least direct gap 5.26 eV, as in HSE06. The coupling narrows r²SCAN's least direct gap by 0.41 eV, to 3.96 eV, which the shift makes 4.84 eV. It narrows r²SCAN's band gap by 0.39 eV, and the same change turns the 5.20 eV in HSE06 into 4.81 eV.", "Up to 12 eV, the mean ε₂, smoothed by 0.1 eV, has 6 peaks, of which the lowest in energy and the most prominent are 4.6 at 5.0 eV, 3.9 at 5.8 eV, 5.1 at 8.8 eV and 4.1 at 10.0 eV.", "Without the coupling, by the same functional and shift, absorption would reach 1 per μm at 5.26 eV, which is 0.06 eV above its band gap of 5.20 eV; the index at 589 nm would be 1.70; the Abbe number would be 25.6; a film's efficiency would be 0.0%."]}, "run_times": {"this_property": ["r²SCAN single point (8 atoms, 81 k-points): 5 s on 4 vCPUs (Intel Xeon).", "HSE06 single point with band energies (8 atoms, 54 k-points, bands at 3 k-points): 8 s on 16 vCPUs (AMD EPYC).", "r²SCAN+SOC single point with band energies (8 atoms, 81 k-points, with a search for the band edges over many further k-points): 7 s on 16 vCPUs (AMD EPYC).", "r²SCAN+SOC single point with independent-particle optics (8 atoms, 5×5×5 k-mesh, 20×20×20 k-mesh for the optics, 124 bands): 5.8 min on 16 vCPUs (AMD EPYC).", "r²SCAN single point with independent-particle optics (8 atoms, 5×5×5 k-mesh, 20×20×20 k-mesh for the optics, 62 bands): 40 s on 16 vCPUs (Intel Xeon).", "r²SCAN single point with independent-particle optics (8 atoms, 128 k-points, 62 bands, k·p interpolation between the k-points): 14 s on 4 vCPUs (AMD EPYC).", "Together these used 1.8 vCPU-hours."]}}